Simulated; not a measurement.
{"formula": "CaYb2O4", "space_group": "Pnma", "property": "orbital make-up of the electronic states", "method": {"name": "r²SCAN, with Löwdin's projections of the states", "program": "our DFT code", "known_error": "In our tests on 61 crystals, our DFT code and VASP agreed within 0.05 eV on a centre and 1 point on a share nine times in ten, but another choice of orbitals often changes a share by 10 to 60% of itself, and typically moves a centre by 0.1 eV, or by 0.3 for an early metal's d and 0.7 for a metal's p."}, "notes": ["Our DFT code projects the states on free atoms' orbitals, made orthogonal by Löwdin's method, and our own script averages over energy, so counts and shares are approximate.", "A shell's centre is the mean energy of the middle 80% of its filled states, over all its element's atoms, and its marks are the means around their 10% and 90% points. Its count includes its share of the bonds, so a formally empty shell has one too.", "What a shell has below the lowest energy that is counted, as in the 2s bands of N, O and F, is left out, so its count can be short.", "Energies are from the valence-band top, and states are counted down to −12 eV. A shell may have gaps between its marks, so its centre is a mean and needn't be a level. Weight in a distant band can pull a mark far out, and the centre too.", "The shares of the highest filled and the lowest empty state are means over any states that are degenerate with them. Those within 0.3 eV can differ, since a flatter band nearby can outweigh that state.", "The rest of the states lies in shells that aren't named, such as most elements' outer s, or in no orbital, as between the atoms. Most metals' empty p shells aren't projected on, so their neighbours' counts and shares take in part of that weight.", "The empty d shell of Ca is projected on for the shares, and not for the counts.", "The d shells of Ca and Yb are wide enough to take in part of the neighbours' states, so their weight in the filled states can be too high.", "These states are calculated without spin–orbit coupling, which would split Yb 4f.", "The remaining notes are on the crystal's structure and ground state.", "r²SCAN binds trivalent Yb too weakly, by about 0.6 eV for each Yb atom beyond its usual error, and divalent YbCl₂ by 0.4, in our tests against measurement. It also puts Yb's filled 4f levels too high, which narrows the gap of a compound of divalent Yb or closes it.", "Beside the open 4f shell of trivalent Ce, Eu or Yb, the gap in r²SCAN usually opens at the 4f levels, and was 4 to 8 times too narrow in our tests on five oxides.", "With spin–orbit coupling a gap in r²SCAN is usually too narrow, so it needn't be nearer the real one than the gap without.", "r²SCAN can choose the wrong magnetic order, or give one to a crystal that really has none."], "caution": "The crystal's structure or ground state is in some doubt; see the notes after the results.", "structure": {"cell": {"a": 9.685, "b": 3.311, "c": 11.54}, "sites": [["Ca", "4c", 0.2458, 0.25, 0.1474], ["Yb", "4c", 0.082, 0.25, 0.3878], ["Yb", "4c", 0.0749, 0.25, 0.8886], ["O", "4c", 0.0753, 0.25, 0.5815], ["O", "4c", 0.2835, 0.25, 0.816], ["O", "4c", 0.3648, 0.25, 0.518], ["O", "4c", 0.5011, 0.25, 0.2891]], "relaxed_in": "r²SCAN", "starting_structure": "a measured one from the Crystallography Open Database"}, "values": {"filled_shells": {"Yb 5d": {"electrons_per_atom": 1.2, "centre_eV": -3.26, "lower_mark_eV": -4.2, "upper_mark_eV": -1.9}, "Yb 4f": {"electrons_per_atom": 13.1, "centre_eV": -1.57, "lower_mark_eV": -2.8, "upper_mark_eV": -0.6}, "O 2p": {"electrons_per_atom": 5.0, "centre_eV": -2.61, "lower_mark_eV": -3.9, "upper_mark_eV": -1.1}}, "shares_within_0.3_eV_of_the_valence_band_top_percent": {"Yb 4f": 73, "O 2p": 24, "Yb 5d": 1, "the rest": 1}, "shares_within_0.3_eV_of_the_conduction_band_bottom_percent": {"Yb 4f": 91, "O 2p": 7, "Yb 5d": 1, "the rest": 1}, "shares_of_the_highest_filled_state_percent": {"Yb 4f": 62, "O 2p": 36, "the rest": 1}, "shares_of_the_lowest_empty_state_percent": {"Yb 4f": 94, "O 2p": 4, "Yb 5d": 1}, "other_spins_edge_below_the_valence_band_top_eV": 0.49, "other_spins_edge_above_the_conduction_band_bottom_eV": 3.05, "top_and_bottom_have_opposite_spins": false}, "ground_state": {"method": "r²SCAN", "program": "our DFT code", "energy_above_hull_meV_per_atom": 40, "magnetic_order": "ferromagnetic", "kind_of_order_is_decided_in_this_method": false}, "notes_on_the_results": {"notes": ["The remaining notes are on the crystal's structure and ground state.", "The magnetic order is undecided, since the lowest states are too close to rank with confidence.", "The ground state's band edges weren't searched for again with spin–orbit coupling, so its gap with that may be too wide."]}, "run_times": {"this_property": ["Our DFT code, r²SCAN single point with density of states, 2 runs (28 atoms, 81 k-points, 510-point k-mesh for the density of states, spin-polarised): 3.6 to 4.3 min each on 16 vCPUs (AMD EPYC).", "Of these, the runs added for the analysis of the shells (methods run: r²SCAN) used 58 vCPU-minutes.", "Of these, the runs added for the analysis of the band edges (methods run: r²SCAN) used 69 vCPU-minutes.", "A calculation may also rest on runs that weren't added for it."]}}